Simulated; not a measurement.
{"formula": "SrCoP", "space_group": "P4/nmm", "property": "plasma frequency and Fermi velocity", "method": {"name": "r²SCAN+rVV10", "program": "The DFT code and BoltzTraP2 26.3.1", "known_error": "In our tests on 28 metals, its plasma frequencies missed the measured ones by 13% in the median and were mostly too high, most of all in the magnets Fe and FeSn, at 1.7 and 2.6 times the measured."}, "notes": ["BoltzTraP2 interpolated the bands from 360 irreducible k-points. The sums over the Fermi surface are at 300 K, without spin–orbit coupling. The plasma frequency is Drude's, unscreened. All electrons are taken to have one mean free path λ, which isn't calculated. Correlations that make electrons heavier are left out.", "These are the figures of the magnetic order that is given, and can change much with that order.", "The remaining notes are on the crystal's structure and ground state.", "r²SCAN puts the magnetic metals Cr, Fe and Co too low in energy beside many of their compounds, so one that has been made can seem unstable, most of all where that element is among its competing phases.", "r²SCAN+rVV10 can give a metal moments that are too large, or that the real one lacks, and can choose the wrong order."], "caution": "The crystal's structure or ground state is in some doubt; see the notes after the results.", "structure": {"origin_choice": 2, "cell": {"a": 3.812, "c": 8.933}, "sites": [["Sr", "2c", 0.25, 0.25, 0.2941], ["Co", "2a", 0.75, 0.25, 0], ["P", "2c", 0.25, 0.25, 0.8744]], "relaxed_in": "r²SCAN+rVV10", "starting_structure": "a calculated one from the Alexandria database"}, "values": {"plasma_frequency_eV": 2.91, "rms_fermi_velocity_1e5_m_per_s": 4.17, "resistivity_times_mean_free_path_1e-16_ohm_m2": 24.8, "lowest_plasma_frequency_eV": 2.08, "highest_plasma_frequency_eV": 3.24, "resistivity_times_mean_free_path_along_best_axis_1e-16_ohm_m2": 19.9, "resistivity_times_mean_free_path_along_worst_axis_1e-16_ohm_m2": 49.0, "spin_polarisation_of_current_percent": 39}, "ground_state": {"method": "r²SCAN+rVV10", "program": "dft", "energy_above_hull_meV_per_atom": 79, "magnetic_order": "ferromagnetic", "kind_of_order_is_decided_in_this_method": false}, "notes_on_the_results": {"notes": ["The plasma frequency is 3.24 eV in the ab plane and 2.08 along c, with a root mean square of 2.91.", "The resistivity times λ is 19.9 × 10⁻¹⁶ Ω m² in the ab plane and 49.0 along c, with a harmonic mean of 24.8.", "The mean plasma frequency is 2.42 eV for the majority spin and 1.61 eV for the minority spin, which add in squares. In these sums the two spins have 0.27 and 0.13 states per eV and atom, with root-mean-square velocities of 4.23 and 4.04 × 10⁵ m/s. With one relaxation time, the current's spin polarisation is 39%, in favour of the majority spin.", "The remaining notes are on the crystal's structure and ground state.", "An estimate puts this formula's other structure higher. It rests on a stored DFT result in the DFT code's r²SCAN, shifted by a fit to the scale of the DFT code's r²SCAN+rVV10. Only the shift depends on a structure that a learned potential relaxed.", "The magnetic order is undecided, since the lowest states are too close to rank with confidence."]}, "run_times": {"this_property": ["r²SCAN+rVV10 single point with band energies, 5 runs (6 atoms, 800 k-points, spin-polarised): from 13 s (bands at 72 k-points) to 22 s (bands at 320 k-points) on 16 vCPUs (AMD EPYC), summing to 81 s.", "BoltzTraP2, band interpolation and Boltzmann transport, 3 runs (6 atoms, 8 bands): from 4 s (72 irreducible k-points) to 6 s (360 irreducible k-points) on 4 vCPUs (AMD EPYC), summing to 15 s.", "Together these used 23 vCPU-minutes."]}}